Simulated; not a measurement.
{"material": "P4/mbm Ta₃B₂(100) on P-6m2 TaN(10-10)", "family": "joints between two conductors", "design": {"substrate": "TaN P-6m2", "film": "Ta3B2", "fit": 1}, "method": "One abrupt interface between two stoichiometric slabs in vacuum, at 0 K, with the film strained to the substrate. Indices are on the axes of each space group's standard setting. Each crystal was relaxed beforehand in r²SCAN+rVV10 in VASP. The learned potential PET-MAD ranked its faces and endings, and with D3 chose the arrangement, and but for magnetic metals and some other magnets set the film's thinning and inner displacements and each slab's far face, which DFT holds as they are. r²SCAN+rVV10 in our DFT code (PAW, 480 eV, dipole correction) relaxed up to 6 Å on each side of the interface, and the same atoms of each slab alone, for up to three pairs of endings. The values are those of the pair with the highest work of separation less the cost of its two cuts, which is the potential's less what the bare slabs gain in DFT.", "check_against_measurements": {"summary": "The works were compared with published values for 30 pairs. The 6 pairs of solid elements, whose values rest on estimated surface energies, were 0.27 J/m² off (root mean square), but the 24 of a metal on a carbide, nitride or boride, mostly measured as liquid drops and then raised by 28% (the median by which the solid metals' calculated surface energies exceed their liquids' measured surface tensions), were 1.3 J/m² too high on average, and their differences hardly beat predicting none (1.15 against 1.26 J/m²). The work functions of 41 faces, nearly all of elements, were 0.31 eV off, and 0.11 eV too low on average. Works between other compounds, and the distance, are unchecked. About a fifth of the library was added after this comparison: most of its magnets, ordered alloys and semimetals, every crystal of over 24 atoms, and those with Pr, Nd or a noble gas.", "properties": {"work of separation": {"bar": "missed, with an error in a change of 1.18 J/m², against a bar of 0.45 and 1.44 for predicting no change", "least_change_taken_as_resolved": "1.45 J/m²"}, "contact potential": {"bar": "missed, with an error in a change of 0.41 eV, against a bar of 0.30 and 0.82 for predicting no change", "least_change_taken_as_resolved": "0.45 eV"}}}, "warnings": ["Nothing tests how far the two crystals would react in time, or whether this interface could be grown. Other faces, endings or oxygen contents can give very different values."], "substrate": {"formula": "TaN", "space_group": "P-6m2", "lattice_lengths_A": [2.931, 2.931, 2.881], "face": "(10-10)", "cells_in_the_ending": 1, "outer_planes_before_relaxing": "N, Ta at 0.8 Å, N at 2.5 Å", "on_the_relaxed_bare_face": "each element's outermost atom lies at a depth of 0.0 Å for N and 0.6 Å for Ta", "bare_work_function_eV": 5.44}, "film": {"formula": "Ta3B2", "space_group": "P4/mbm", "lattice_lengths_A": [6.169, 6.169, 3.28], "face": "(100)", "cells_in_the_ending": 1, "outer_planes_before_relaxing": "Ta, B at 0.4 Å, Ta at 1.1 Å, B at 1.8 Å", "on_the_relaxed_bare_face": "each element's outermost atom lies at a depth of 0.0 Å for Ta and 0.4 Å for B", "note": "The lattice lengths are the unstrained crystal's, and the bare levels the strained film's.", "bare_work_function_eV": 4.3}, "fit": "2 cells of Ta₃B₂(100) on 5 of TaN(10-10), with [010] along [1-21-6], in 42.2 Å² and 90 atoms; the film is strained by +4.9% and −0.5% in the plane and −0.7% along its normal", "values": {"work_of_separation_J_per_m2": 3.5, "shortest_distance_across_A": 1.97, "contact_potential_eV": -1.14}, "standard_errors": {}, "definitions": {"work_of_separation_J_per_m2": "The energy to part the interface into two relaxed slabs, with the film still strained.", "shortest_distance_across_A": "The shortest distance between an atom of the substrate and one of the film.", "contact_potential_eV": "The film's work function less the substrate's, on the bare faces that join."}, "search": ["the learned potential PET-MAD, with D3's dispersion, relaxed 30 placings of 3 pairs of endings, and has a work of separation of 3.69 J/m² for this one", "TaN ends, before relaxing and in one cell of its face, in N, Ta at 0.8 Å, N at 2.5 Å", "Ta₃B₂ ends, before relaxing and in one cell of its face, in Ta, B at 0.4 Å, Ta at 1.1 Å, B at 1.8 Å"], "other_endings": ["in the same DFT with Ta₃B₂ ending in B, Ta at 0.4 Å, Ta at 1.3 Å, B at 1.7 Å, which ranks 0.27 J/m² behind: contact potential −0.83 eV and work of separation 3.51 J/m², with a bare work function of 4.61 eV for Ta₃B₂ and B–N nearest across (its joined cell's furthest atom, of Ta, moved 0.28 Å)", "in the same DFT with Ta₃B₂ ending in Ta, B at 0.7 Å, Ta at 1.1 Å, Ta at 2.0 Å, which ranks 0.55 J/m² behind: contact potential −1.77 eV and work of separation 3.24 J/m², with a bare work function of 3.67 eV for Ta₃B₂ and Ta–N nearest across (its joined cell's furthest atom, of Ta, moved 0.86 Å)"], "bonding": "shortest distance across 1.97 Å (Ta–N, the film's atom first); contacts within 1.17 times their covalent radii and 0.7 Å of both atoms' shortest: Ta–N 14.2 per nm² at 1.97–2.58 Å, Ta–Ta 2.4 per nm² at 2.81 Å", "structure": {"cell_A": [[-5.762, 2.93, 0.0], [-2.881, -5.861, 0.0], [0.0, 0.0, 38.4]], "symbols": "Ta N Ta N Ta N Ta N Ta N Ta N Ta N Ta N Ta N Ta N Ta N Ta N Ta N Ta N Ta N Ta N Ta N Ta N Ta N Ta N Ta N Ta N Ta N Ta N Ta N Ta B Ta B Ta Ta B Ta B Ta Ta B Ta B Ta Ta B Ta B Ta Ta B Ta B Ta Ta B Ta B Ta Ta B Ta B Ta Ta B Ta B Ta", "substrate_atoms": 50, "positions_from_the_learned_potential_A": [[-5.76, 0.0, 7.44], [-4.32, -1.46, 8.27], [-5.76, -1.46, 9.95], [-4.32, -2.93, 10.8], [-5.76, -0.0, 12.49], [-4.32, -1.47, 13.33], [-5.76, -1.46, 15.03], [-4.31, -2.93, 15.84], [-5.77, -2.88, 17.53], [-4.3, -1.46, 18.11], [-2.88, -5.86, 7.44], [-4.32, 1.47, 8.27], [-5.76, 1.47, 9.95], [-4.32, -0.0, 10.8], [-5.76, 2.93, 12.49], [-4.32, 1.47, 13.33], [-5.76, 1.47, 15.04], [-4.32, 0.01, 15.85], [-5.77, 0.0, 17.61], [-4.32, 1.45, 18.44], [-2.88, 0.0, 7.44], [-1.44, -1.46, 8.27], [-2.88, -1.46, 9.95], [-1.44, -2.93, 10.8], [-2.88, -0.0, 12.49], [-1.44, -1.47, 13.33], [-2.88, -1.47, 15.03], [-1.45, -2.93, 15.88], [-2.88, -2.95, 17.66], [-1.33, -1.48, 18.36], [-5.76, -2.93, 7.44], [-4.32, -4.39, 8.27], [-5.76, -4.4, 9.95], [-1.44, -0.0, 10.8], [-5.76, -2.93, 12.49], [-4.32, -4.4, 13.33], [-5.76, -4.4, 15.02], [-1.44, -0.01, 15.85], [-2.85, -0.01, 17.55], [-4.41, -4.39, 18.21], [-2.88, -2.93, 7.44], [-7.2, -1.46, 8.27], [-2.88, -4.4, 9.95], [-7.2, -2.93, 10.8], [-2.88, -2.93, 12.49], [-7.2, -1.47, 13.33], [-2.88, -4.4, 15.04], [-7.22, -2.93, 15.86], [-0.01, 0.0, 17.64], [-7.23, -1.47, 18.38], [-2.82, -5.6, 30.96], [-6.49, -1.89, 30.51], [-4.11, -3.12, 30.18], [-7.68, -1.29, 29.3], [-6.67, -3.63, 28.95], [-3.82, -5.09, 28.1], [-4.71, -2.8, 27.69], [-6.99, -1.64, 26.99], [-3.49, -3.42, 26.33], [-5.84, -4.06, 25.92], [-2.96, -5.53, 25.02], [-6.36, -1.96, 24.59], [-4.1, -3.11, 23.96], [-7.58, -1.35, 23.27], [-6.72, -3.61, 22.83], [-3.73, -5.13, 22.01], [-4.81, -2.78, 21.71], [-7.05, -1.6, 20.47], [-3.56, -3.33, 20.6], [-5.62, -4.2, 20.01], [-1.38, -2.67, 30.96], [-5.05, 1.04, 30.51], [-2.66, -0.19, 30.18], [-6.24, 1.64, 29.3], [-5.23, -0.7, 28.95], [-2.38, -2.15, 28.1], [-3.27, 0.13, 27.69], [-5.55, 1.29, 26.99], [-2.05, -0.49, 26.33], [-4.4, -1.13, 25.92], [-1.52, -2.6, 25.02], [-4.92, 0.97, 24.6], [-2.66, -0.18, 23.96], [-6.14, 1.59, 23.27], [-5.28, -0.67, 22.84], [-2.29, -2.2, 22.05], [-3.35, 0.18, 21.72], [-5.7, 1.37, 20.36], [-2.18, -0.45, 20.58], [-4.25, -1.25, 20.08]], "relaxed_positions_A": [[-5.76, 0.0, 7.44], [-4.32, -1.46, 8.27], [-5.76, -1.46, 9.95], [-4.32, -2.93, 10.8], [-5.76, 0.0, 12.49], [-4.32, -1.47, 13.33], [-5.76, -1.46, 15.02], [-4.32, -2.93, 15.85], [-5.78, -2.89, 17.54], [-4.31, -1.45, 18.1], [-2.88, -5.86, 7.44], [-4.32, 1.47, 8.27], [-5.76, 1.47, 9.95], [-4.32, -0.0, 10.8], [-5.76, 2.93, 12.49], [-4.32, 1.47, 13.33], [-5.76, 1.47, 15.04], [-4.32, 0.01, 15.87], [-5.77, 0.01, 17.6], [-4.32, 1.46, 18.42], [-2.88, 0.0, 7.44], [-1.44, -1.46, 8.27], [-2.88, -1.46, 9.95], [-1.44, -2.93, 10.8], [-2.88, 0.0, 12.49], [-1.44, -1.47, 13.33], [-2.88, -1.47, 15.03], [-1.45, -2.93, 15.9], [-2.88, -2.95, 17.64], [-1.33, -1.48, 18.34], [-5.76, -2.93, 7.44], [-4.32, -4.39, 8.27], [-5.76, -4.4, 9.95], [-1.44, -0.0, 10.8], [-5.76, -2.93, 12.49], [-4.32, -4.4, 13.33], [-5.76, -4.39, 15.02], [-1.44, -0.01, 15.86], [-2.85, -0.02, 17.55], [-4.4, -4.39, 18.2], [-2.88, -2.93, 7.44], [-7.2, -1.46, 8.27], [-2.88, -4.4, 9.95], [-7.2, -2.93, 10.8], [-2.88, -2.93, 12.49], [-7.2, -1.47, 13.33], [-2.88, -4.39, 15.04], [-7.22, -2.93, 15.88], [-0.01, -0.0, 17.62], [-7.24, -1.47, 18.37], [-2.81, -5.64, 30.95], [-6.48, -1.93, 30.5], [-4.1, -3.15, 30.17], [-7.68, -1.33, 29.29], [-6.67, -3.67, 28.94], [-3.81, -5.12, 28.08], [-4.7, -2.84, 27.67], [-6.98, -1.68, 26.97], [-3.48, -3.46, 26.32], [-5.83, -4.1, 25.91], [-2.95, -5.56, 25.01], [-6.36, -2.0, 24.56], [-4.1, -3.15, 23.97], [-7.57, -1.38, 23.24], [-6.72, -3.64, 22.81], [-3.72, -5.16, 21.98], [-4.74, -2.85, 21.7], [-7.01, -1.63, 20.45], [-3.52, -3.37, 20.53], [-5.61, -4.23, 20.0], [-1.37, -2.71, 30.95], [-5.04, 1.0, 30.5], [-2.66, -0.22, 30.17], [-6.24, 1.6, 29.29], [-5.23, -0.74, 28.94], [-2.37, -2.19, 28.08], [-3.26, 0.09, 27.67], [-5.54, 1.25, 26.97], [-2.04, -0.53, 26.32], [-4.39, -1.17, 25.91], [-1.51, -2.63, 25.01], [-4.91, 0.94, 24.56], [-2.67, -0.21, 23.96], [-6.12, 1.55, 23.24], [-5.3, -0.69, 22.83], [-2.3, -2.22, 22.04], [-3.34, 0.14, 21.71], [-5.62, 1.3, 20.45], [-2.16, -0.49, 20.51], [-4.23, -1.3, 20.06]], "largest_force_eV_per_A": 0.073}, "run_times": ["structure search with the learned potential PET-MAD and D3 (90 atoms): 167 s on 16 vCPUs (AMD EPYC).", "r²SCAN+rVV10 relaxation of a slab in our DFT code, 7 runs (40 to 90 atoms): 71 to 449 s each on 16 vCPUs (Intel Xeon).", "r²SCAN+rVV10 single point of a slab in our DFT code, 7 runs (40 to 90 atoms): 49 to 309 s each on 16 vCPUs (Intel Xeon)."]}